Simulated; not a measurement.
{"material": "amorphous SiO₂/largely crystalline HfO₂ with an oxide layer of 50% Al and 50% B", "family": "dipole layers between amorphous silica and largely crystalline hafnia", "design": {"dopant": "Al", "codopant": "B", "share": 50}, "added_cations_1e14_per_cm2": {"Al": 3.63, "B": 3.63}, "method": "Learned potentials made this structure. NEP89 quenched the two films, and PET-MAD relaxed them, and then, with every mass set to 25 u, melted the middle of the stack at 5000 K, held it at 3200 K for 4.5 ps, cooled it to 1400 K in 9 ps and then to 100 K, and relaxed it. r²SCAN at 500 eV (PAW, Γ point, dipole correction) then relaxed it for up to 12 steps, towards 0.12 eV/Å. Atoms tagged 0 stayed where the potentials put them, and those tagged 2 moved as one body. The undoped stacks' and crystalline oxides' values were calculated beforehand in the DFT code, with the same PAW files. A threshold shift is the vacuum step of a blank, which is the same stack with a layer of HfO₂, less this stack's.", "check_against_measurements": "This method missed its check: for six elements, differences between mean shifts were 0.32 V off, where 0.25 was allowed and predicting no change gives 0.44. That supports a large change's direction, and not its size. The other quantities are unchecked. Measured with Al alone, in other stacks: +40 mV for each 10¹⁴/cm² (Suarez-Segovia et al., IEEE Electron Device Letters), and +0.12 V for 0.56 nm of its oxide (Zheng et al., IEEE Transactions on Electron Devices, 2022). No measured shift was compared for B.", "limits": "There is no silicon channel, gate metal or fixed charge, and the layer was put at the interface by hand. The potentials have no explicit long-range electrostatics. PET-MAD's energies favour large dipoles more than r²SCAN's do, so it probably exaggerates differences between layers. The slab's free faces can set its gap. The melt's height is fixed by an assumed volume for each oxide, which the added thickness mostly repeats.", "note": "This is one small glass. Its step scatters from glass to glass by 0.6 to 1.2 V, depending on the layer, so only the mean of many is a prediction. A state's shares are as the DFT code divides it among the atoms, and another division would give other shares.", "zero_of_the_shifts": "The blank only adds HfO₂ to HfO₂, which should shift nothing, yet its vacuum step lies 0.26 ± 0.05 V from that of the stack with no layer, for an unknown cause. So the zero of these shifts is unsure by about that much, and those from the blank were mostly more negative than the measured ones.", "threshold_shift_of_all_cells_V": {"mean": 0.003, "standard_error": 0.094, "cells": 128, "mean_from_the_stack_with_no_layer": 0.268}, "r2SCAN": {"vacuum_step_hafnia_less_silica_eV": -1.629, "slab_gap_eV": 4.247, "highest_filled_state_shares": {"Si": 0.0, "O": 0.95, "Hf": 0.05, "Al": 0.0, "B": 0.0}, "lowest_empty_state_shares": {"Si": 0.0, "O": 0.41, "Hf": 0.56, "Al": 0.01, "B": 0.01}, "threshold_shift_V": 0.024, "largest_force_left_eV_per_angstrom": 0.074, "dopants": {"Al": {"effective_coordination_number": 3.72, "oxygen_bond_angstrom": 1.765, "share_of_its_oxygens_on_Si": 0.62, "share_of_its_oxygens_on_Hf": 0.31}, "B": {"effective_coordination_number": 2.91, "oxygen_bond_angstrom": 1.373, "share_of_its_oxygens_on_Si": 0.2, "share_of_its_oxygens_on_Hf": 0.6}}, "Si_O_Si_bridges": 40, "oxygens_on_one_Si": 16, "O_O_bonds": 0}, "structure_from_the_learned_potentials": {"cell_angstrom": [10.5, 10.5, 29.0], "elements": "Si Si O O Si O O Si O Si Si Si O O O O Si Si O O O O Si O O O O O Si O Si O O O O O Si O Si O Si O O O O O O O O O Si O Si Si Si Si O Si O O O O O Si Si O O O O O O Si O Hf O Hf O O O O O O O O O Hf O Hf Hf O O O O O O Hf Hf O Hf Hf O O O O O O Hf Hf O Hf Hf Hf O O Hf O Hf O O Hf O Hf O O Hf Hf O Hf O O O O O O Hf O O O O Hf O Hf O O O Al O Al B O B Al O O O O O B O O Al B O O", "tags": "01100001000110100010110101011010010101101011100000010111000111101101010122212111112121121221121211112112222111212221222222221211222111221122111111111111111111111111", "positions_angstrom": [[4.136, 7.156, 6.491], [8.626, 0.418, 10.575], [7.548, 1.664, 10.612], [8.192, 3.64, 8.809], [0.783, 10.255, 6.143], [3.46, 0.611, 9.175], [5.888, 6.121, 8.709], [1.903, 5.882, 11.336], [10.328, 5.417, 8.088], [1.398, 2.364, 6.636], [1.23, 7.497, 6.062], [2.855, 7.355, 13.985], [8.147, 9.389, 10.748], [1.045, 3.868, 6.212], [1.773, 3.734, 9.442], [9.166, 0.664, 9.008], [3.33, 0.616, 7.567], [4.938, 7.411, 9.106], [2.641, 6.857, 12.396], [4.761, 0.127, 7.028], [1.57, 8.236, 14.323], [5.863, 5.709, 12.595], [5.347, 4.935, 7.687], [3.354, 0.28, 11.932], [4.253, 4.158, 8.596], [9.749, 8.572, 17.638], [7.31, 9.97, 7.244], [1.38, 6.547, 9.996], [8.868, 7.953, 11.022], [4.71, 5.647, 6.372], [8.242, 3.1, 10.277], [0.608, 2.029, 8.017], [0.932, 1.259, 5.507], [1.398, 1.386, 10.508], [3.703, 7.352, 8.05], [3.245, 5.024, 11.0], [5.804, 9.42, 7.312], [3.788, 2.566, 10.715], [7.317, 5.496, 11.996], [8.168, 1.87, 6.862], [0.695, 2.521, 9.585], [9.794, 10.191, 6.739], [4.358, 3.494, 15.512], [2.493, 1.848, 13.895], [0.64, 5.232, 12.105], [0.265, 6.257, 5.618], [1.03, 7.616, 7.691], [5.348, 8.243, 6.244], [2.071, 10.156, 7.161], [5.714, 8.797, 8.816], [7.937, 3.423, 7.236], [9.888, 3.018, 10.437], [8.584, 0.428, 7.486], [3.005, 1.145, 10.613], [3.335, 3.863, 9.878], [10.081, 4.815, 13.244], [6.418, 3.913, 7.059], [10.377, 4.962, 6.525], [2.784, 7.264, 5.634], [4.576, 7.456, 10.64], [9.842, 7.942, 12.32], [7.393, 4.15, 11.116], [4.365, 7.822, 13.721], [0.256, 6.779, 8.856], [3.732, 0.866, 13.416], [7.707, 6.849, 11.203], [2.973, 2.084, 6.938], [9.587, 7.583, 9.6], [0.846, 8.879, 5.292], [8.528, 5.178, 13.044], [8.918, 4.305, 6.281], [6.107, 3.853, 18.29], [3.54, 0.31, 23.644], [10.16, 7.308, 22.181], [6.026, 2.059, 21.881], [8.738, 5.546, 19.6], [6.023, 5.558, 21.888], [4.3, 0.322, 19.904], [7.156, 4.422, 19.346], [1.692, 0.462, 16.31], [10.067, 2.023, 17.325], [4.765, 7.367, 19.928], [0.774, 9.057, 21.888], [10.445, 5.476, 18.259], [0.772, 5.559, 21.894], [0.933, 7.257, 18.577], [4.598, 3.942, 20.188], [2.247, 2.059, 23.273], [1.07, 2.074, 15.242], [8.788, 3.807, 23.649], [8.749, 2.064, 21.685], [9.517, 0.72, 11.896], [9.946, 10.423, 19.762], [3.502, 2.066, 21.689], [7.692, 7.15, 19.162], [10.159, 3.808, 22.178], [3.562, 2.279, 19.627], [4.332, 9.553, 17.571], [8.224, 2.289, 16.106], [0.565, 3.52, 18.433], [6.024, 9.058, 21.885], [9.762, 1.265, 14.86], [6.964, 3.542, 16.965], [3.5, 9.056, 21.692], [3.538, 3.808, 23.647], [8.746, 5.557, 21.692], [2.246, 5.557, 23.278], [3.539, 8.912, 19.518], [5.223, 1.589, 13.119], [8.507, 8.872, 19.591], [2.245, 9.057, 23.276], [0.476, 0.255, 18.123], [8.788, 0.311, 23.639], [8.787, 7.308, 23.651], [7.495, 9.057, 23.273], [6.863, 9.898, 19.411], [10.163, 0.309, 22.172], [6.347, 3.807, 23.699], [3.497, 5.557, 21.691], [7.496, 2.059, 23.269], [3.537, 7.307, 23.646], [4.912, 0.309, 22.174], [6.349, 0.31, 23.699], [1.097, 3.807, 23.705], [3.645, 5.676, 19.547], [7.494, 5.557, 23.276], [2.255, 7.237, 20.029], [3.224, 4.875, 16.399], [1.1, 0.309, 23.699], [1.097, 7.31, 23.708], [6.346, 7.309, 23.701], [9.04, 6.586, 16.444], [4.184, 1.496, 16.821], [1.692, 1.596, 18.947], [4.909, 3.808, 22.173], [8.749, 9.054, 21.691], [2.604, 6.299, 17.753], [1.787, 9.182, 18.436], [0.775, 2.06, 21.885], [4.909, 7.306, 22.175], [9.984, 3.784, 20.047], [5.894, 0.403, 18.111], [2.394, 3.988, 19.122], [1.614, 3.647, 16.428], [2.884, 6.02, 14.906], [9.265, 1.756, 13.238], [3.9, 10.326, 14.626], [4.666, 6.913, 12.244], [6.242, 1.836, 13.967], [10.048, 7.332, 20.085], [4.807, 2.313, 15.893], [10.412, 7.85, 13.954], [9.256, 4.231, 15.836], [10.322, 3.232, 13.478], [10.326, 5.926, 14.518], [4.83, 4.866, 17.875], [7.558, 0.73, 17.106], [9.384, 7.947, 16.409], [7.588, 2.113, 13.793], [9.497, 8.574, 15.241], [3.414, 10.448, 16.281], [9.473, 5.53, 15.67], [5.529, 2.327, 18.727], [5.977, 1.785, 15.328]]}, "structure_after_r2SCAN": {"cell_angstrom": [10.5, 10.5, 29.0], "elements": "Si Si O O Si O O Si O Si Si Si O O O O Si Si O O O O Si O O O O O Si O Si O O O O O Si O Si O Si O O O O O O O O O Si O Si Si Si Si O Si O O O O O Si Si O O O O O O Si O Hf O Hf O O O O O O O O O Hf O Hf Hf O O O O O O Hf Hf O Hf Hf O O O O O O Hf Hf O Hf Hf Hf O O Hf O Hf O O Hf O Hf O O Hf Hf O Hf O O O O O O Hf O O O O Hf O Hf O O O Al O Al B O B Al O O O O O B O O Al B O O", "tags": "01100001000110100010110101011010010101101011100000010111000111101101010122212111112121121221121211112112222111212221222222221211222111221122111111111111111111111111", "positions_angstrom": [[4.136, 7.156, 6.491], [8.638, 0.444, 10.581], [7.558, 1.684, 10.609], [8.192, 3.64, 8.809], [0.783, 10.255, 6.143], [3.46, 0.611, 9.175], [5.888, 6.121, 8.709], [1.924, 5.91, 11.334], [10.328, 5.417, 8.088], [1.398, 2.364, 6.636], [1.23, 7.497, 6.062], [2.893, 7.468, 13.961], [8.149, 9.417, 10.747], [1.045, 3.868, 6.212], [1.778, 3.737, 9.434], [9.166, 0.664, 9.008], [3.33, 0.616, 7.567], [4.938, 7.411, 9.106], [2.694, 6.848, 12.414], [4.761, 0.127, 7.028], [1.597, 8.355, 14.242], [5.876, 5.741, 12.608], [5.347, 4.935, 7.687], [3.386, 0.333, 11.962], [4.253, 4.158, 8.596], [9.86, 8.707, 17.635], [7.31, 9.97, 7.244], [1.384, 6.574, 10.001], [8.867, 7.98, 11.004], [4.71, 5.647, 6.372], [8.255, 3.119, 10.281], [0.608, 2.029, 8.017], [0.932, 1.259, 5.507], [1.415, 1.396, 10.514], [3.703, 7.352, 8.05], [3.244, 5.032, 10.992], [5.804, 9.42, 7.312], [3.801, 2.579, 10.709], [7.333, 5.53, 12.009], [8.168, 1.87, 6.862], [0.708, 2.523, 9.582], [9.794, 10.191, 6.739], [4.451, 3.649, 15.551], [2.571, 1.945, 13.926], [0.652, 5.292, 12.107], [0.265, 6.257, 5.618], [1.03, 7.616, 7.691], [5.348, 8.243, 6.244], [2.071, 10.156, 7.161], [5.714, 8.797, 8.816], [7.937, 3.423, 7.236], [9.901, 3.026, 10.43], [8.584, 0.428, 7.486], [3.024, 1.158, 10.617], [3.335, 3.871, 9.874], [10.099, 4.893, 13.253], [6.418, 3.913, 7.059], [10.377, 4.962, 6.525], [2.784, 7.264, 5.634], [4.566, 7.456, 10.635], [9.845, 7.989, 12.296], [7.436, 4.18, 11.138], [4.397, 7.94, 13.665], [0.256, 6.779, 8.856], [3.794, 0.949, 13.427], [7.704, 6.881, 11.205], [2.973, 2.084, 6.938], [9.58, 7.585, 9.589], [0.846, 8.879, 5.292], [8.545, 5.247, 13.065], [8.918, 4.305, 6.281], [6.215, 4.003, 18.3], [3.639, 0.466, 23.685], [10.259, 7.463, 22.222], [6.125, 2.214, 21.922], [8.846, 5.707, 19.633], [6.123, 5.713, 21.929], [4.408, 0.476, 19.941], [7.267, 4.58, 19.356], [1.812, 0.606, 16.354], [10.17, 2.154, 17.337], [4.864, 7.514, 19.967], [0.874, 9.212, 21.929], [10.545, 5.622, 18.292], [0.871, 5.714, 21.935], [1.041, 7.407, 18.614], [4.693, 4.094, 20.228], [2.346, 2.214, 23.314], [1.148, 2.192, 15.268], [8.887, 3.962, 23.69], [8.848, 2.219, 21.726], [9.536, 0.751, 11.901], [10.061, 10.574, 19.796], [3.601, 2.221, 21.73], [7.797, 7.315, 19.215], [10.258, 3.964, 22.218], [3.661, 2.438, 19.672], [4.428, 9.69, 17.615], [8.301, 2.403, 16.108], [0.664, 3.672, 18.452], [6.124, 9.213, 21.926], [9.85, 1.353, 14.878], [7.073, 3.67, 16.982], [3.599, 9.212, 21.733], [3.637, 3.963, 23.688], [8.845, 5.713, 21.733], [2.345, 5.712, 23.318], [3.639, 9.056, 19.561], [5.281, 1.67, 13.12], [8.621, 9.032, 19.63], [2.345, 9.212, 23.317], [0.598, 0.412, 18.165], [8.888, 0.466, 23.68], [8.886, 7.463, 23.692], [7.594, 9.212, 23.314], [6.986, 10.073, 19.459], [10.262, 0.464, 22.213], [6.446, 3.962, 23.739], [3.596, 5.713, 21.732], [7.596, 2.214, 23.31], [3.636, 7.463, 23.686], [5.012, 0.464, 22.215], [6.448, 0.465, 23.739], [1.196, 3.962, 23.745], [3.748, 5.822, 19.582], [7.594, 5.712, 23.316], [2.352, 7.374, 20.07], [3.311, 5.023, 16.435], [1.199, 0.464, 23.74], [1.196, 7.466, 23.749], [6.446, 7.464, 23.742], [9.163, 6.697, 16.479], [4.326, 1.618, 16.817], [1.792, 1.751, 18.991], [5.008, 3.963, 22.214], [8.848, 9.21, 21.731], [2.707, 6.448, 17.794], [1.89, 9.333, 18.489], [0.874, 2.215, 21.926], [5.009, 7.461, 22.216], [10.107, 3.944, 20.082], [5.982, 0.552, 18.165], [2.506, 4.137, 19.122], [1.722, 3.774, 16.443], [2.937, 6.199, 14.972], [9.341, 1.807, 13.243], [3.984, 10.423, 14.649], [4.685, 6.947, 12.241], [6.321, 1.94, 13.939], [10.162, 7.483, 20.123], [4.918, 2.464, 15.896], [10.431, 7.953, 13.919], [9.367, 4.343, 15.852], [10.359, 3.312, 13.48], [10.366, 6.032, 14.501], [4.933, 5.011, 17.903], [7.614, 0.87, 17.114], [9.482, 8.063, 16.417], [7.666, 2.18, 13.736], [9.546, 8.669, 15.23], [3.53, 10.582, 16.309], [9.567, 5.646, 15.687], [5.622, 2.488, 18.748], [6.088, 1.97, 15.305]]}, "run_times": ["melt and quench of 2 cells with the learned potential PET-MAD, 64 runs (164 atoms): 2,103 to 6,297 s each on 4 vCPUs (AMD EPYC, Intel Xeon).", "r²SCAN relaxation, 128 runs (164 atoms): 118 to 925 s each on 16 vCPUs (AMD EPYC, Intel Xeon).", "HSE06 single point, 4 runs (164 atoms): 369 to 558 s each on 16 vCPUs (AMD EPYC)."]}